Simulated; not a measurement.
{"formula": "Rb2VSe2S", "space_group": "C2/m", "property": "effective masses", "method": {"name": "r²SCAN+rVV10 without spin–orbit coupling or phonons, as the bare bands' conductivity masses, averaged over each edge's carriers at 300 K", "program": "The DFT code and BoltzTraP2 26.3.1"}, "notes": ["A carrier's mass is the harmonic mean over directions.", "The distance to the next band is the least at one k-point, among the states within 0.1 eV of the edge.", "Values are capped at 50 mₑ. A heavier mass is only rough, and the interpolation's noise can make it far too light.", "Coordinates of k are in the reciprocal axes of the conventional cell."], "caution": "Some of these results are doubtful; see the notes after them.", "values": {"electron_mass_mₑ": 2.7, "electron_masses_by_direction_mₑ": {"at 21° from [101]": 1.5, "along [10−1]": 3.4, "along b": 6.6}, "electron_density_of_states_mass_mₑ": 2.7, "effective_density_of_conduction_states_at_300_K_per_cm3": 1.1e+20, "conduction_bottom_at": "Γ", "distance_to_the_next_conduction_band_eV": 0.47, "hole_mass_mₑ": 4.4, "hole_masses_by_direction_mₑ": {"along b": 1.6, "at 2° from c": 27, "at 2° from the normal to the bc plane": "over 50"}, "hole_density_of_states_mass_mₑ": 8.6, "effective_density_of_valence_states_at_300_K_per_cm3": 6.3e+20, "valence_top_at": "zone-boundary point k = (0.5, 0.5, −0.5)", "distance_to_the_next_valence_band_eV": 0.95}, "structure": {"cell": {"a": 13.627, "b": 7.042, "c": 9.842, "beta": 126.21}, "sites": [["Rb", "4i", 0.0835, 0, 0.3521], ["Rb", "4i", 0.2879, 0, 0.1796], ["V", "4i", 0.3971, 0, 0.839], ["Se", "4i", 0.2057, 0, 0.7723], ["Se", "4i", 0.3974, 0, 0.6082], ["S", "4g", 0, 0.2498, 0]], "relaxed_in": "r²SCAN+rVV10", "starting_structure": "a calculated one from the Open Quantum Materials Database"}, "ground_state": {"method": "r²SCAN+rVV10", "program": "dft", "energy_above_hull_meV_per_atom": 5, "magnetic_order": "none"}, "notes_on_the_results": {"notes": ["Holes, whose edge lies at the zone-boundary point k = (0.5, 0.5, −0.5): 1.58 mₑ along b, 27.4 at 2° from c and 160 at 2° from the normal to the bc plane, with a harmonic mean of 4.43. Their density-of-states mass, with all bands and valleys, is 8.62 mₑ. At the edge's own wavevector, the next band lies 1.10 eV lower. Among the states within 0.1 eV of the edge, that vertical distance falls to about 0.95 eV.", "The gap of these bands, 0.85 eV, is well under HSE06's with spin–orbit coupling, 2.00, so their edges may be other states than the real ones, or have other shapes.", "The remaining notes are on the crystal's structure and ground state.", "At its size, the gap in r²SCAN+rVV10 is typically 20 to 40% too narrow, by our tests, and can be under half the real one."], "on_the_method": {"known_error": "We have no test on bands as narrow as its holes', whose masses depend strongly on the functional, and whose real carriers often hop as small polarons."}}, "run_times": {"this_property": ["r²SCAN+rVV10 single point with band energies, 5 runs (12 atoms, 60 k-points): from 22 s (bands at 46 k-points) to 31 s (bands at 320 k-points) on 16 vCPUs (Intel Xeon), summing to 2.3 min.", "BoltzTraP2, band interpolation and Boltzmann transport (12 atoms, 3 bands, 395 irreducible k-points): 5 s on 4 vCPUs (AMD EPYC).", "Together these used 37 vCPU-minutes."]}}